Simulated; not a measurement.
{"material": "amorphous SiO₂/largely crystalline HfO₂ with an oxide layer of 75% Ac and 25% Pb", "family": "dipole layers between amorphous silica and largely crystalline hafnia", "design": {"dopant": "Pb", "codopant": "Ac", "share": 75}, "added_cations_1e14_per_cm2": {"Ac": 5.44, "Pb": 1.81}, "method": "Learned potentials made this structure. NEP89 quenched the two films, and PET-MAD relaxed them, and then, with every mass set to 25 u, melted the middle of the stack at 5000 K, held it at 3200 K for 4.5 ps, cooled it to 1400 K in 9 ps and then to 100 K, and relaxed it. r²SCAN at 500 eV (PAW, Γ point, dipole correction) then relaxed it for up to 12 steps, towards 0.12 eV/Å. Atoms tagged 0 stayed where the potentials put them, and those tagged 2 moved as one body. The undoped stacks' and crystalline oxides' values were calculated beforehand in the DFT code, with the same PAW files. A threshold shift is the vacuum step of a blank, which is the same stack with a layer of HfO₂, less this stack's.", "check_against_measurements": "This method missed its check: for six elements, differences between mean shifts were 0.32 V off, where 0.25 was allowed and predicting no change gives 0.44. That supports a large change's direction, and not its size. The other quantities are unchecked. No measured shift was compared for Ac. No measured shift was compared for Pb.", "limits": "There is no silicon channel, gate metal or fixed charge, and the layer was put at the interface by hand. The potentials have no explicit long-range electrostatics. PET-MAD's energies favour large dipoles more than r²SCAN's do, so it probably exaggerates differences between layers. The slab's free faces can set its gap. The melt's height is fixed by an assumed volume for each oxide, which the added thickness mostly repeats.", "note": "This is one small glass. Its step scatters from glass to glass by 0.6 to 1.2 V, depending on the layer, so only the mean of many is a prediction. A state's shares are as the DFT code divides it among the atoms, and another division would give other shares.", "zero_of_the_shifts": "The blank only adds HfO₂ to HfO₂, which should shift nothing, yet its vacuum step lies 0.26 ± 0.05 V from that of the stack with no layer, for an unknown cause. So the zero of these shifts is unsure by about that much, and those from the blank were mostly more negative than the measured ones.", "threshold_shift_of_all_cells_V": {"mean": -0.815, "standard_error": 0.072, "cells": 127, "mean_from_the_stack_with_no_layer": -0.549}, "r2SCAN": {"vacuum_step_hafnia_less_silica_eV": -0.87, "slab_gap_eV": 3.198, "highest_filled_state_shares": {"O": 0.93, "Si": 0.01, "Hf": 0.01, "Ac": 0.05, "Pb": 0.0}, "lowest_empty_state_shares": {"O": 0.36, "Si": 0.02, "Hf": 0.0, "Ac": 0.06, "Pb": 0.56}, "threshold_shift_V": -0.749, "largest_force_left_eV_per_angstrom": 0.097, "dopants": {"Ac": {"effective_coordination_number": 5.75, "oxygen_bond_angstrom": 2.519, "share_of_its_oxygens_on_Si": 0.66, "share_of_its_oxygens_on_Hf": 0.38}, "Pb": {"effective_coordination_number": 2.81, "oxygen_bond_angstrom": 2.323, "share_of_its_oxygens_on_Si": 1.0, "share_of_its_oxygens_on_Hf": 0.0}}, "Si_O_Si_bridges": 40, "oxygens_on_one_Si": 16, "O_O_bonds": 0}, "structure_from_the_learned_potentials": {"cell_angstrom": [10.5, 10.5, 30.0], "elements": "O O O O O O Si Si O Si Si O Si Si O O O Si O O O O O Si O Si O O O O O O Si O O Si Si Si O Si O O O O Si O O O Si O O Si Si Si O Si O O O Si O Si O O O Si O O O Si O O O Hf O Hf O O Hf O O O O O Hf Hf O O O O O O Hf O Hf O O O O Hf O O O O O O Hf Hf Hf Hf O O Hf O O O Hf Hf O O O Hf O O O Hf Hf Hf O Hf O O O Hf Hf O O Hf O O O O O Hf Ac O Ac Ac O O Pb O O O O Ac Ac O O Pb O O Ac", "tags": "0100101101011100000011111000011001011101100101010000111000100011111111112112211222121222121121121111222111121211222221222121222221211211121121111111111111111111111", "positions_angstrom": [[6.141, 8.973, 7.457], [9.785, 4.07, 10.704], [9.391, 1.949, 9.217], [10.166, 5.298, 6.411], [0.859, 7.767, 10.034], [6.963, 2.756, 8.57], [8.726, 3.376, 9.646], [9.33, 10.071, 15.754], [1.742, 6.793, 5.639], [4.67, 8.82, 10.657], [8.683, 5.002, 7.017], [8.881, 0.398, 11.323], [9.363, 4.51, 14.052], [4.102, 10.042, 13.39], [5.403, 3.307, 6.612], [3.148, 7.397, 7.816], [1.824, 9.548, 8.14], [3.17, 6.574, 6.411], [3.683, 3.306, 8.59], [4.172, 9.455, 9.206], [6.112, 9.364, 11.091], [8.827, 3.385, 15.126], [9.061, 7.431, 11.622], [3.24, 3.362, 10.21], [4.648, 7.215, 10.44], [0.199, 6.823, 6.162], [8.494, 9.266, 6.733], [4.538, 7.1, 5.683], [6.724, 8.22, 5.162], [3.771, 1.972, 10.743], [0.075, 3.878, 13.125], [7.877, 6.436, 6.796], [0.592, 8.653, 8.727], [1.768, 3.628, 10.885], [10.077, 9.801, 9.211], [9.07, 0.421, 9.728], [0.136, 7.438, 11.466], [3.411, 3.092, 16.14], [7.638, 0.006, 8.971], [7.021, 4.256, 11.956], [5.308, 9.287, 14.143], [3.407, 5.007, 6.663], [8.854, 4.558, 8.591], [0.836, 5.992, 11.844], [5.357, 8.448, 6.1], [8.048, 4.797, 13.05], [4.016, 9.436, 6.442], [6.564, 1.982, 14.812], [8.147, 7.855, 5.951], [7.968, 3.675, 6.332], [6.979, 1.038, 6.624], [7.304, 10.127, 7.445], [5.3, 2.49, 13.916], [5.128, 5.711, 10.099], [10.107, 9.452, 17.066], [4.506, 4.257, 7.578], [0.11, 7.644, 7.563], [5.345, 5.358, 8.492], [5.862, 3.317, 12.63], [3.329, 9.028, 7.891], [9.567, 7.525, 5.183], [6.842, 2.643, 6.96], [7.57, 3.186, 10.87], [7.067, 2.9, 17.208], [3.729, 9.386, 11.905], [7.782, 2.402, 15.88], [4.62, 1.139, 13.293], [8.423, 8.978, 15.002], [6.431, 5.531, 11.124], [0.53, 4.409, 11.615], [0.715, 8.639, 12.471], [2.75, 10.029, 14.277], [10.444, 3.499, 24.836], [10.402, 9.186, 19.465], [8.772, 7.906, 19.112], [10.442, 10.189, 23.311], [5.192, 9.071, 23.024], [7.067, 5.144, 21.009], [5.19, 6.412, 20.688], [5.192, 6.349, 22.824], [5.193, 3.82, 23.014], [6.94, 3.5, 24.834], [10.469, 10.455, 21.094], [8.692, 9.074, 23.018], [5.22, 1.158, 20.741], [6.942, 4.938, 23.304], [10.445, 6.305, 24.776], [10.44, 1.056, 24.788], [6.707, 2.415, 20.298], [1.691, 9.07, 23.019], [1.622, 5.262, 19.222], [3.383, 5.152, 21.124], [1.691, 7.597, 24.408], [3.398, 10.416, 21.089], [3.248, 4.045, 19.323], [8.693, 3.824, 23.022], [6.917, 7.659, 20.875], [10.441, 5.213, 21.216], [0.084, 10.426, 14.742], [3.42, 9.072, 19.354], [5.2, 1.098, 22.827], [8.692, 6.352, 22.822], [3.439, 8.745, 24.838], [6.94, 10.464, 21.196], [4.019, 1.706, 16.782], [8.616, 10.425, 19.27], [7.222, 4.066, 18.99], [1.692, 2.35, 24.413], [8.71, 6.55, 20.71], [5.192, 7.598, 24.411], [10.431, 7.759, 20.964], [10.492, 2.453, 21.064], [10.444, 4.936, 23.305], [3.443, 6.303, 24.78], [1.697, 6.347, 22.822], [10.44, 8.747, 24.835], [3.442, 10.184, 23.31], [6.991, 9.072, 19.436], [6.942, 6.306, 24.779], [6.943, 8.748, 24.837], [8.693, 1.104, 22.827], [1.705, 1.317, 20.665], [1.694, 3.817, 23.018], [3.589, 4.311, 17.205], [3.444, 3.497, 24.835], [3.443, 4.935, 23.305], [8.691, 7.602, 24.406], [5.194, 2.352, 24.409], [3.445, 1.055, 24.779], [8.635, 1.365, 20.655], [1.688, 1.097, 22.83], [1.643, 0.019, 19.101], [3.442, 7.674, 20.913], [6.942, 10.19, 23.312], [0.005, 3.904, 19.658], [8.898, 2.77, 19.157], [6.576, 6.794, 15.151], [8.693, 2.351, 24.413], [3.576, 9.268, 17.266], [6.945, 5.575, 17.645], [6.947, 1.057, 24.787], [6.854, 8.691, 17.446], [3.612, 2.409, 20.483], [1.679, 6.664, 20.723], [1.814, 0.565, 16.678], [1.582, 2.707, 19.029], [7.253, 7.854, 13.146], [5.607, 10.376, 16.471], [5.056, 7.705, 19.075], [9.684, 5.885, 14.772], [1.296, 8.25, 14.506], [4.055, 4.689, 10.713], [5.28, 10.387, 19.146], [1.912, 2.727, 15.76], [8.997, 5.262, 19.09], [8.592, 6.948, 16.721], [5.024, 6.472, 16.868], [1.629, 8.023, 19.094], [8.467, 0.921, 16.118], [0.424, 0.496, 12.466], [5.135, 4.86, 19.28], [4.344, 3.436, 14.798], [5.935, 1.296, 10.466]]}, "structure_after_r2SCAN": {"cell_angstrom": [10.5, 10.5, 30.0], "elements": "O O O O O O Si Si O Si Si O Si Si O O O Si O O O O O Si O Si O O O O O O Si O O Si Si Si O Si O O O O Si O O O Si O O Si Si Si O Si O O O Si O Si O O O Si O O O Si O O O Hf O Hf O O Hf O O O O O Hf Hf O O O O O O Hf O Hf O O O O Hf O O O O O O Hf Hf Hf Hf O O Hf O O O Hf Hf O O O Hf O O O Hf Hf Hf O Hf O O O Hf Hf O O Hf O O O O O Hf Ac O Ac Ac O O Pb O O O O Ac Ac O O Pb O O Ac", "tags": "0100101101011100000011111000011001011101100101010000111000100011111111112112211222121222121121121111222111121211222221222121222221211211121121111111111111111111111", "positions_angstrom": [[6.141, 8.973, 7.457], [9.816, 4.083, 10.652], [9.391, 1.949, 9.217], [10.166, 5.298, 6.411], [0.952, 7.748, 9.996], [6.963, 2.756, 8.57], [8.745, 3.37, 9.634], [9.42, 9.816, 15.562], [1.742, 6.793, 5.639], [4.672, 8.764, 10.617], [8.683, 5.002, 7.017], [8.884, 0.386, 11.322], [9.51, 4.296, 13.966], [4.13, 9.929, 13.303], [5.403, 3.307, 6.612], [3.148, 7.397, 7.816], [1.824, 9.548, 8.14], [3.17, 6.574, 6.411], [3.683, 3.306, 8.59], [4.172, 9.455, 9.206], [6.112, 9.304, 11.04], [8.972, 3.141, 15.016], [9.145, 7.299, 11.444], [3.277, 3.308, 10.196], [4.665, 7.159, 10.425], [0.199, 6.823, 6.162], [8.494, 9.266, 6.733], [4.538, 7.1, 5.683], [6.724, 8.22, 5.162], [3.773, 1.904, 10.72], [0.177, 3.659, 13.002], [7.877, 6.436, 6.796], [0.592, 8.653, 8.727], [1.787, 3.568, 10.768], [10.077, 9.801, 9.211], [9.076, 0.424, 9.737], [0.219, 7.33, 11.402], [3.454, 2.945, 15.942], [7.638, 0.006, 8.971], [7.092, 4.199, 11.94], [5.307, 9.114, 14.027], [3.407, 5.007, 6.663], [8.854, 4.558, 8.591], [0.924, 5.896, 11.81], [5.357, 8.448, 6.1], [8.167, 4.652, 13.02], [4.016, 9.436, 6.442], [6.696, 1.789, 14.574], [8.147, 7.855, 5.951], [7.968, 3.675, 6.332], [6.979, 1.038, 6.624], [7.304, 10.127, 7.445], [5.386, 2.352, 13.789], [5.16, 5.658, 10.114], [10.208, 9.158, 16.85], [4.506, 4.257, 7.578], [0.11, 7.644, 7.563], [5.345, 5.358, 8.492], [5.908, 3.246, 12.541], [3.329, 9.028, 7.891], [9.567, 7.525, 5.183], [6.842, 2.643, 6.96], [7.622, 3.15, 10.841], [7.099, 2.569, 16.988], [3.701, 9.309, 11.83], [7.888, 2.142, 15.68], [4.711, 1.006, 13.156], [8.55, 8.731, 14.778], [6.479, 5.49, 11.133], [0.587, 4.325, 11.546], [0.761, 8.496, 12.447], [2.786, 9.964, 14.192], [10.533, 3.084, 24.549], [10.496, 8.806, 19.212], [8.845, 7.556, 18.869], [10.532, 9.775, 23.024], [5.282, 8.656, 22.736], [7.176, 4.752, 20.755], [5.276, 6.019, 20.403], [5.281, 5.934, 22.537], [5.282, 3.405, 22.727], [7.03, 3.085, 24.547], [10.563, 10.056, 20.839], [8.782, 8.66, 22.731], [5.311, 0.798, 20.469], [7.032, 4.523, 23.017], [10.534, 5.891, 24.489], [10.53, 0.641, 24.501], [6.806, 2.03, 20.039], [1.781, 8.655, 22.732], [1.687, 4.874, 18.955], [3.44, 4.753, 20.848], [1.781, 7.182, 24.121], [3.495, 10.023, 20.831], [3.33, 3.674, 19.04], [8.783, 3.41, 22.735], [6.992, 7.254, 20.602], [10.514, 4.806, 20.941], [0.17, 10.269, 14.6], [3.501, 8.7, 19.092], [5.289, 0.684, 22.54], [8.782, 5.937, 22.534], [3.529, 8.331, 24.551], [7.023, 10.067, 20.921], [4.064, 1.588, 16.646], [8.711, 10.065, 19.008], [7.278, 3.75, 18.712], [1.782, 1.936, 24.126], [8.798, 6.161, 20.429], [5.281, 7.184, 24.124], [10.515, 7.36, 20.698], [10.582, 2.062, 20.773], [10.534, 4.521, 23.018], [3.532, 5.888, 24.493], [1.786, 5.932, 22.535], [10.53, 8.332, 24.548], [3.532, 9.769, 23.023], [7.07, 8.693, 19.182], [7.031, 5.891, 24.492], [7.032, 8.333, 24.55], [8.783, 0.689, 22.54], [1.798, 0.935, 20.397], [1.784, 3.403, 22.731], [3.606, 4.174, 16.991], [3.533, 3.082, 24.548], [3.533, 4.521, 23.018], [8.781, 7.187, 24.119], [5.283, 1.937, 24.122], [3.534, 0.64, 24.492], [8.707, 1.001, 20.366], [1.778, 0.682, 22.543], [1.726, -0.376, 18.877], [3.53, 7.271, 20.656], [7.032, 9.775, 23.025], [0.079, 3.517, 19.364], [8.971, 2.401, 18.878], [6.687, 6.51, 14.866], [8.782, 1.937, 24.126], [3.629, 8.988, 17.043], [6.949, 5.285, 17.427], [7.036, 0.642, 24.5], [6.9, 8.407, 17.193], [3.688, 2.01, 20.189], [1.766, 6.267, 20.445], [1.838, 0.438, 16.536], [1.662, 2.305, 18.725], [7.289, 7.744, 12.915], [5.668, 10.223, 16.332], [5.131, 7.34, 18.821], [9.951, 5.631, 14.687], [1.426, 8.065, 14.444], [4.111, 4.616, 10.73], [5.363, 10.037, 18.894], [1.973, 2.585, 15.505], [9.087, 4.902, 18.8], [8.638, 6.674, 16.475], [5.064, 6.301, 16.52], [1.723, 7.631, 18.85], [8.54, 0.655, 15.937], [0.547, 0.354, 12.394], [5.231, 4.407, 19.093], [4.444, 3.309, 14.656], [5.961, 1.257, 10.515]]}, "run_times": ["melt and quench of 2 cells with the learned potential PET-MAD, 64 runs (163 atoms): 2,033 to 6,212 s each on 4 vCPUs (AMD EPYC, Intel Xeon).", "r²SCAN relaxation, 128 runs (163 atoms): 341 to 1,994 s each on 16 vCPUs (AMD EPYC, Intel Xeon).", "HSE06 single point, 4 runs (163 atoms): 802 to 1,280 s each on 16 vCPUs (AMD EPYC, Intel Xeon)."]}